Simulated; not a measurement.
{"formula": "Fe4ZnGa11", "space_group": "P2/m", "property": "altermagnetism and spin splitting", "method": {"name": "r²SCAN", "program": "dft", "known_error": "Its classing of a given order agreed with a second analysis for all 137 antiferromagnets in our tests, so it is as sure as the calculated order and structure."}, "notes": ["These values belong to the calculated collinear order, which may well not be the real one, and another order would have others.", "The remaining notes are on the crystal's structure and ground state.", "r²SCAN puts the magnetic metals Cr, Fe and Co too low in energy beside many of their compounds, so one that has been made can seem unstable, most of all where that element is among its competing phases.", "r²SCAN can choose the wrong magnetic order, or give one to a crystal that really has none."], "caution": "The crystal's structure or ground state is in some doubt; see the notes after the results.", "values": {"is_altermagnet": false, "largest_spin_moment_within_a_sphere_μB": 1.22}, "structure": {"cell": {"a": 6.184, "b": 6.482, "c": 6.251, "beta": 91.29}, "sites": [["Fe", "2m", 0.1523, 0, 0.6431], ["Fe", "2n", 0.3453, 0.5, 0.1558], ["Zn", "1a", 0, 0, 0], ["Ga", "1b", 0, 0.5, 0], ["Ga", "1g", 0.5, 0, 0.5], ["Ga", "1h", 0.5, 0.5, 0.5], ["Ga", "4o", 0.1517, 0.2411, 0.337], ["Ga", "4o", 0.3399, 0.2626, 0.8433]], "relaxed_in": "r²SCAN", "starting_structure": "a guess, made by putting other elements into another crystal's structure, and relaxing or resizing it with learned potentials"}, "ground_state": {"method": "r²SCAN", "program": "dft", "energy_above_hull_meV_per_atom": 22, "magnetic_order": "antiferromagnetic", "kind_of_order_is_decided_in_this_method": false}, "notes_on_the_results": {"notes": ["In the calculated order, spins are parallel out to 2.57 Å, and opposed in all of the Fe2–Fe2 pairs at 2.76 Å. An element's sites are numbered as they come in the structure. The real crystal's pattern can be another.", "It isn't an altermagnet, since a translation takes one spin's atoms to the other's, which makes the two spins' bands the same at every k-point. None of the orders that were searched is one.", "The remaining notes are on the crystal's structure and ground state.", "The magnetic order is undecided, since the lowest states are too close to rank with confidence.", "Calculated moments can open a gap as narrow as this crystal's in one that is really a metal, as r²SCAN's do in TaSe₂, though a real gap may also be wider."]}}